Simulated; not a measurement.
{"formula": "Zr4Te5Se", "space_group": "C2/m", "property": "optical response and colour of a metal", "method": {"name": "r²SCAN+rVV10", "program": "dft", "known_error": "In our tests on 21 metals, its reflectance near 633 nm missed the measured one by 4 percentage points in the median, but by 19 to 28 in copper, TiN and AuAl₂, and in an earlier test by 38 in VN."}, "notes": ["The spectrum is that of independent particles, without local fields or spin–orbit coupling. The free electrons' damping isn't calculated, but taken as 0.1 eV. The transitions between bands are smeared by 0.1 eV, and their lifetimes, which would smooth peaks and dips, are left out.", "A reflectance is a flat surface's at normal incidence, and the colour is that of its mirror reflection in daylight. They and ε are means over polarisations. The film is free-standing and has that mean ε, and the sunlight is AM1.5G. The sphere is far smaller than the wavelength, and a value for a range is a mean over photon energy. The dip is the lowest clear local minimum from 390 to 750 nm, and its place is only rough.", "The lowest plasmon is taken as the first energy at which ε₁ rises through zero with an ε₂ under 2, or under 5 if that zero is sharp. The strongest peak of energy loss can lie far higher. Over 8 eV ε₁ often grazes zero, so the plasmon can be many eV wide, and another zero could have counted. Its energy hasn't been tested against measurement."], "values": {"unscreened_plasma_energy_of_free_electrons_eV": 2.52, "least_unscreened_plasma_energy_over_polarisations_eV": 1.03, "polarisation_of_plasmon_and_onset": "in the direction in which the crystal conducts best", "lowest_plasmon_eV": 17.73, "interband_onset_eV": null, "reflectance_percent": {"450 nm": 30, "550 nm": 48, "633 nm": 52, "650 nm": 54}, "permittivity_at_633_nm": {"ε1": -0.72, "ε2": 17}, "dip_in_reflectance": {"wavelength_nm": 440, "reflectance_percent": 30}, "interband_ε2": {"0.5 eV": 8.3, "0.75 eV": 6.8, "1 eV": 14, "1.25 eV": 24, "1.5 eV": 27, "2 eV": 16, "3 eV": 7.8, "5 eV": 8.3}, "plasmonic_quality_−ε1/ε2_at_633_nm": 0.04, "colour_CIELAB": {"L*": 74, "a*": 0, "b*": 19, "C*": 19}, "sunlight_absorbed_by_an_opaque_piece_percent": 52, "daylight_through_a_10_nm_film_percent": 36, "width_of_hyperbolic_range_eV": 0.32, "absorption_of_a_small_sphere_in_water_um2_per_um3": {"400 to 700 nm": 20, "700 to 1350 nm": 4.2}, "mean_interband_ε2_from_800_to_2500_nm": 16}, "structure": {"cell": {"a": 17.542, "b": 3.952, "c": 8.027, "beta": 102.26}, "sites": [["Zr", "4i", 0.1532, 0, 0.5735], ["Zr", "4i", 0.4994, 0, 0.7227], ["Te", "2a", 0, 0, 0], ["Te", "4i", 0.3283, 0, 0.6844], ["Te", "4i", 0.3337, 0, 0.16], ["Se", "2c", 0, 0, 0.5]], "relaxed_in": "r²SCAN+rVV10", "starting_structure": "a calculated one from the Alexandria database"}, "ground_state": {"method": "r²SCAN+rVV10", "program": "dft", "energy_above_hull_meV_per_atom": 77, "magnetic_order": "none"}, "notes_on_the_results": {"notes": ["The free electrons' plasma energy is 2.52 eV (3.7 along b, 2.1 along a and 1.0 perpendicular to the ab plane). The plasmon is given for light polarised in the direction in which the crystal conducts best. That polarisation's ε₁ first rises through zero at 0.81 eV, but with an ε₂ of 12 that is too damped to count as a plasmon. The lowest zero that is sharp, or has little loss, is the plasmon at 17.73 eV.", "Up to 8 eV, the mean ε₂ of the transitions between bands has local peaks of 28 at 1.4 eV and 10 at 3.8 eV. For light polarised in the direction in which the crystal conducts best, the ε₂ of the transitions between bands is already over 1 at 0.3 eV, the lowest energy that is looked at, so no onset is given. A clear window, in which it stays under 1 just above the plasmon, is looked for only where the plasmon lies under 5 eV.", "At 633 nm, by axis, ε is −5.6 + 15i along b, −0.87 + 13i at 25° from a and 4.3 + 21i at 13° from c. Depending on the polarisation, the reflectance runs from 47 to 58%, a contrast of 11 points.", "Between 0.5 and 5 eV, a small sphere of it in water absorbs with its most prominent peak at 2.48 eV, where its cross-section for each volume is 26 μm² per μm³ and ε is 0.14 + 6.4i for the polarisation that absorbs most. By 5 eV that cross-section has risen further, to 52. The sphere's plasmon needs ε₁ near −3.5 and a small ε₂.", "From 0.31 eV to 0.63 eV the crystal is hyperbolic: ε₁ is negative for one polarisation and positive for another, and in both larger in size than ε₂. The loss matters least at 0.44 eV, where ε is −51 + 26i along b and 17 + 8.5i perpendicular to the ab plane. Its lower end is set by the positive ε₁, and just beyond it ε is 14 + 14i nearly perpendicular to the ab plane. Its upper end is set by the negative ε₁, and just beyond it ε is −14 + 14i along b."]}, "run_times": {"this_property": ["r²SCAN+rVV10 single point with independent-particle optics (10 atoms, 240 k-points, 120-point k-mesh for the optics, 168 bands, k·p interpolation between the k-points): 45 s on 16 vCPUs (AMD EPYC)."]}}